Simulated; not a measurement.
{"formula": "Ti3WNi2", "space_group": "P4/mmm", "property": "relaxed structure and formation energy", "method": {"name": "r²SCAN", "program": "dft", "known_error": "On alloys and other crystals with few anions or none in our tests, it missed measured formation enthalpies by 0.05 eV per atom and volumes by 1.5% on average. Its competing phases and elements may have used any of our builds. Put on one zero, their energies agreed within 0.13 meV per atom in nine of ten, but about one magnetic run in fifty ended in another state."}, "notes": ["A learned potential took the relaxation's first steps, and DFT finished it. No distortion of lower symmetry was looked for, except any that an order of spins or orbitals brings, so the crystal may be unstable against one.", "The values with spin–orbit coupling rest on a further run, with no atom moved. All the others leave it out.", "The hull is built from a list of measured and predicted phases of these elements, in the same method. Most of those were relaxed by a learned potential and then loosely by DFT, which in a few left the potential's cell as it was.", "In our tests the cohesive energies of 22 transition metals missed by 0.4 eV per atom on average, and a compound carries its elements' errors in proportion.", "The states at the Fermi level are averaged over about 0.1 eV.", "A label such as Ti1 counts that element's sites, in the structure's order.", "The formation energy is relative to ω-Ti (lower in r²SCAN than its usual form), bcc W and ferromagnetic fcc Ni.", "Our list of phases has no other structure of this formula, so none was compared."], "structure": {"cell": {"a": 3.106, "c": 8.874}, "sites": [["Ti", "1a", 0, 0, 0], ["Ti", "2g", 0, 0, 0.3272], ["W", "1d", 0.5, 0.5, 0.5], ["Ni", "2h", 0.5, 0.5, 0.1528]], "relaxed_in": "r²SCAN", "before_relaxation": {"source": "a calculated one from the Alexandria database", "space_group": "P4/mmm", "cell": {"a": 3.125, "c": 8.931}, "sites": [["Ti", "1a", 0, 0, 0], ["Ti", "2g", 0, 0, 0.3276], ["W", "1d", 0.5, 0.5, 0.5], ["Ni", "2h", 0.5, 0.5, 0.1532]]}}, "values": {"formation_energy_eV_per_atom": -0.222, "energy_above_hull_meV_per_atom": 67, "cohesive_energy_eV_per_atom": 5.44, "band_gap_eV": 0.0, "states_at_fermi_level_per_eV_per_atom": 1.06, "unenhanced_sommerfeld_coefficient_mJ_per_K2_per_mol_of_atoms": 2.49, "density_g_per_cm3": 8.63, "volume_Å3_per_atom": 14.27, "magnetic_order": "none", "formation_energy_with_spin_orbit_eV_per_atom": -0.217, "band_gap_with_spin_orbit_eV": 0.0, "states_at_fermi_level_with_spin_orbit_per_eV_per_atom": 1.08, "dimensions_of_bonding": 3, "is_polar": false, "nearest_neighbours_Å": {"Ti–Ni": 2.58, "Ti–W": 2.68}, "neighbours": {"Ti1": "8 Ni at 2.58 Å and 6 Ti (2 at 2.90 and 4 at 3.11 Å)", "Ti2": "4 W at 2.68 Å, 4 Ni at 2.69 Å and 6 Ti (1 at 2.90, 1 at 3.07 and 4 at 3.11 Å)", "W": "8 Ti at 2.68 Å, 2 Ni at 3.08 Å and 4 W at 3.11 Å", "Ni": "8 Ti (4 at 2.58 and 4 at 2.69 Å), 1 Ni at 2.71 Å and 1 W at 3.08 Å"}, "lowest_mixture_of_other_formulas": [{"formula": "TiNi", "space_group": "Cmcm", "share_of_atoms": 0.417, "formation_energy_eV_per_atom": -0.4, "structure_is_from": "the Materials Project"}, {"formula": "Ti2Ni", "space_group": "Fd-3m", "share_of_atoms": 0.375, "formation_energy_eV_per_atom": -0.28, "structure_is_from": "the Materials Project"}, {"formula": "TiW4", "space_group": "R-3m", "share_of_atoms": 0.208, "formation_energy_eV_per_atom": -0.085, "structure_is_from": "our own calculations"}], "energy_above_that_mixture_meV_per_atom": 67}, "notes_on_the_results": {"notes": ["Weak moments appear on a coarse mesh of k-points, but not on the finest."]}, "run_times": {"relaxation_and_ground_state": ["The learned potential PET-OMat, first guess at the structure, which DFT may not use (6 atoms): 8 s on 4 vCPUs (Intel Xeon).", "r²SCAN single point, 23 runs: from 6 s (6 atoms, 384 k-points, light settings) to 36 s (12 atoms, 200 k-points, spin-polarised, light settings) on 4 vCPUs (AMD EPYC), summing to 6.1 min.", "r²SCAN relaxation (6 atoms, 432 k-points, spin-polarised, 6 steps): 11 s on 16 vCPUs (AMD EPYC).", "r²SCAN single point with band energies (6 atoms, 486 k-points, bands at 234 k-points): 16 s on 4 vCPUs (AMD EPYC).", "r²SCAN single point with density of states (6 atoms, 200 k-points, 1,600-point k-mesh for the density of states): 11 s on 4 vCPUs (AMD EPYC).", "r²SCAN+SOC single point with density of states (6 atoms, 200 k-points, 1,600-point k-mesh for the density of states): 15 s on 16 vCPUs (AMD EPYC).", "Together these used 34 vCPU-minutes."]}}